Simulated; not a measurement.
{"formula": "CsLiN2H4S2O6", "space_group": "P-1", "property": "band gap", "method": {"name": "HSE06, without phonons or spin–orbit coupling, but for the values that name the coupling", "program": "dft"}, "notes": ["Coordinates of k are in the reciprocal axes of the conventional cell."], "structure": {"cell": {"a": 5.524, "b": 7.889, "c": 9.917, "alpha": 75.34, "beta": 76.34, "gamma": 87.4}, "sites": [["Cs", "2i", 0.1919, 0.2514, 0.0885], ["Li", "2i", 0.3537, 0.1123, 0.7092], ["N", "2i", 0.1352, 0.605, 0.3489], ["N", "2i", 0.1507, 0.8444, 0.5512], ["H", "2i", 0.0224, 0.4655, 0.6391], ["H", "2i", 0.1099, 0.7731, 0.4857], ["H", "2i", 0.1926, 0.9708, 0.4945], ["H", "2i", 0.2827, 0.5244, 0.3606], ["S", "2i", 0.1976, 0.7429, 0.1882], ["S", "2i", 0.3941, 0.7595, 0.6127], ["O", "2i", 0.0237, 0.1481, 0.8138], ["O", "2i", 0.2439, 0.6482, 0.0764], ["O", "2i", 0.3234, 0.5784, 0.6866], ["O", "2i", 0.3858, 0.2271, 0.507], ["O", "2i", 0.4173, 0.8417, 0.1849], ["O", "2i", 0.4265, 0.867, 0.708]], "relaxed_in": "r²SCAN", "starting_structure": "a measured one from the Crystallography Open Database"}, "values": {"band_gap_eV": 7.27, "gap_type": "indirect, but nearly direct", "valence_top_at": "zone-boundary point k = (0, 0.5, 0.5)", "conduction_bottom_at": "Γ", "least_direct_gap_eV": 7.3, "least_direct_gap_at": "Γ", "band_gap_with_spin_orbit_eV": 7.27}, "ground_state": {"method": "r²SCAN", "program": "dft", "energy_above_hull_meV_per_atom": 73, "band_gap_eV": 6.18, "magnetic_order": "none"}, "notes_on_the_results": {"notes": ["Spin–orbit coupling doesn't change the gap in r²SCAN on this structure, and so is taken not to change HSE06's."], "on_the_method": {"known_error": "In our tests on 19 crystals other than halides to which it gave over 6 eV, HSE06 missed the measured gap, mostly an edge of absorption, by 0.65 eV on average, and was usually too narrow."}}, "run_times": {"this_property": ["HSE06 single point with band energies (32 atoms, 18 k-points, bands at 6 k-points): 29 s on 16 vCPUs (AMD EPYC).", "r²SCAN+SOC single point with band energies (32 atoms, 24 k-points, with a search for the band edges over many further k-points): 24 s on 16 vCPUs (AMD EPYC).", "Together these used 14 vCPU-minutes.", "Of these, the runs added for a study of the band edges with spin–orbit coupling (methods run: r²SCAN+SOC) used 6.4 vCPU-minutes.", "A calculation may also rest on runs that weren't added for it."]}}